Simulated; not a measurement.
{"formula": "Ta3Fe", "space_group": "P2_1/m", "property": "orbital make-up of the electronic states", "method": {"name": "r²SCAN, with Löwdin's projections of the states", "program": "our DFT code", "known_error": "In our tests on 61 crystals, our DFT code and VASP agreed within 0.05 eV on a centre and 1 point on a share nine times in ten, but another choice of orbitals often changes a share by 10 to 60% of itself, and typically moves a centre by 0.1 eV, or by 0.3 for an early metal's d and 0.7 for a metal's p."}, "notes": ["Our DFT code projects the states on free atoms' orbitals, made orthogonal by Löwdin's method, and our own script averages over energy, so counts and shares are approximate.", "A shell's centre is the mean energy of the middle 80% of its filled states, over all its element's atoms, and its marks are the means around their 10% and 90% points. Its count includes its share of the bonds, so a formally empty shell has one too.", "Energies are from the Fermi level, and states are counted down to −12 eV, or −17 for Ta 5d. A shell may have gaps between its marks, so its centre is a mean and needn't be a level. Weight in a distant band can pull a mark far out, and the centre too.", "Densities of states are of both spins, and are converged to about 5%, except beside narrow peaks and in dips. Those at the Fermi level are averaged over about 0.1 eV, so beside a steep edge they take in its tail.", "The rest of the states lies in shells that aren't named, such as most elements' outer s, or in no orbital, as between the atoms. Most metals' empty p shells aren't projected on, so their neighbours' counts and shares take in part of that weight.", "These states are calculated without spin–orbit coupling, which would split Ta 5d.", "The remaining notes are on the crystal's structure and ground state.", "r²SCAN puts the magnetic metals Cr, Fe and Co too low in energy beside many of their compounds, so one that has been made can seem unstable, most of all where that element is among its competing phases."], "caution": "The crystal's structure or ground state is in some doubt; see the notes after the results.", "values": {"filled_shells": {"Ta 5d": {"electrons_per_atom": 4.0, "centre_eV": -2.34, "lower_mark_eV": -4.4, "upper_mark_eV": -0.6}, "Fe 3d": {"electrons_per_atom": 6.9, "centre_eV": -2.3, "lower_mark_eV": -3.8, "upper_mark_eV": -0.8}}, "states_at_the_fermi_level_per_eV_per_atom": 0.6, "mean_states_per_eV_per_atom_in_ranges_from_the_fermi_level": {"−1.5 to 0 eV": 1.01, "−0.3 to 0 eV": 0.7, "0 to 0.3 eV": 0.59, "0 to 1.5 eV": 0.86}, "shares_at_the_fermi_level_percent": {"Ta 5d": 59, "Fe 3d": 27, "the rest": 15}, "states_at_the_fermi_level_per_eV_per_atom_of_its_element": {"Ta 5d": 0.47, "Fe 3d": 0.64}}, "structure": {"cell": {"a": 3.029, "b": 8.567, "c": 5.213, "beta": 103.9}, "sites": [["Ta", "2e", 0.0822, 0.25, 0.163], ["Ta", "4f", 0.3423, 0.0497, 0.7355], ["Fe", "2e", 0.775, 0.25, 0.5607]], "relaxed_in": "r²SCAN", "starting_structure": "a calculated one from the Alexandria database"}, "ground_state": {"method": "r²SCAN", "program": "our DFT code", "energy_above_hull_meV_per_atom": 111, "magnetic_order": "ferromagnetic", "kind_of_order_is_decided_in_this_method": false}, "notes_on_the_results": {"notes": ["Within 1.5 eV of the Fermi level the density of states, per eV and atom and averaged over about 0.1 eV, is highest (1.35) at the lower end of that range. Within 1.5 eV of the Fermi level it is lowest (0.59) at +0.05 eV.", "The remaining notes are on the crystal's structure and ground state.", "Another structure of this formula, one from Alexandria in space group P4/mmm, lies 66 meV per atom below the crystal.", "The magnetic order is undecided, since the lowest states are too close to rank with confidence. DFT often gives a metal weak moments that the real one lacks, so this one's may not be real."]}, "run_times": {"this_property": ["Our DFT code, r²SCAN single point with density of states (8 atoms, 336 k-points, 2,288-point k-mesh for the density of states, spin-polarised): 44 s on 16 vCPUs (AMD EPYC)."]}}